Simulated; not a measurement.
{"formula": "Y2Cu4ZnSi3", "space_group": "P-4m2", "property": "plasma frequency and Fermi velocity", "method": {"name": "r²SCAN", "program": "The DFT code and BoltzTraP2 26.3.1", "known_error": "In our tests on 28 metals, its plasma frequencies missed the measured ones by 13% in the median and were mostly too high, most of all in the magnets Fe and FeSn, at 1.7 and 2.6 times the measured."}, "notes": ["BoltzTraP2 interpolated the bands from 315 irreducible k-points. The sums over the Fermi surface are at 300 K, without spin–orbit coupling. The plasma frequency is Drude's, unscreened. All electrons are taken to have one mean free path λ, which isn't calculated. Correlations that make electrons heavier are left out."], "structure": {"cell": {"a": 3.98, "c": 9.946}, "sites": [["Y", "2g", 0, 0.5, 0.2445], ["Cu", "1a", 0, 0, 0], ["Cu", "1b", 0.5, 0.5, 0], ["Cu", "2g", 0, 0.5, 0.6365], ["Zn", "1c", 0.5, 0.5, 0.5], ["Si", "1d", 0, 0, 0.5], ["Si", "2g", 0, 0.5, 0.8678]], "relaxed_in": "r²SCAN", "starting_structure": "a calculated one from the Alexandria database"}, "values": {"plasma_frequency_eV": 5.09, "rms_fermi_velocity_1e5_m_per_s": 7.15, "resistivity_times_mean_free_path_1e-16_ohm_m2": 14.6, "lowest_plasma_frequency_eV": 4.64, "highest_plasma_frequency_eV": 5.31, "resistivity_times_mean_free_path_along_best_axis_1e-16_ohm_m2": 13.1, "resistivity_times_mean_free_path_along_worst_axis_1e-16_ohm_m2": 18.9}, "ground_state": {"method": "r²SCAN", "program": "dft", "energy_above_hull_meV_per_atom": 9, "magnetic_order": "none"}, "notes_on_the_results": {"notes": ["The plasma frequency is 5.31 eV in the ab plane and 4.64 along c, with a root mean square of 5.09. On their own k-mesh, these sums have 0.31 states per eV and atom at the Fermi level.", "The resistivity times λ is 13.1 × 10⁻¹⁶ Ω m² in the ab plane and 18.9 along c, with a harmonic mean of 14.6."]}, "run_times": {"this_property": ["r²SCAN single point with band energies (10 atoms, 294 k-points, bands at 56 k-points): 22 s on 4 vCPUs (AMD EPYC).", "r²SCAN single point with band energies, 4 runs (10 atoms, 294 k-points): from 12 s (bands at 140 k-points) to 27 s (bands at 320 k-points) on 16 vCPUs (AMD EPYC), summing to 71 s.", "BoltzTraP2, band interpolation and Boltzmann transport, 3 runs (10 atoms, 5 bands): from 10 s (140 irreducible k-points) to 11 s (315 irreducible k-points) on 4 vCPUs (AMD EPYC), summing to 32 s.", "Together these used 23 vCPU-minutes."]}}